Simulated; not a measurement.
{"series": "Single H atoms in oxygen vacancies in amorphous In–Ge oxide (In:Ge = 5:1)", "what_changes": "the site, named by the metals about the O that was taken out", "about": "These values are gathered from the members' own records, and the series may have further members that aren't given here. A pair of members is compared in the methods that have both. The methods disagree on it if two put it in opposite orders, each by more than any stated margin, and it's otherwise too close to tell if one is within that margin. Signs are counted likewise. A percentage is null where the mean size is within the margin. Agreement between methods doesn't show that they're right.", "quantities": [{"quantity": "the level (+1/−1) from the conduction edge, in eV", "methods_and_checks": ["Plane-wave PAW DFT, in periodic amorphous cells of 52 to 72 metal atoms that a learned potential quenched and r²SCAN relaxed. r²SCAN found the structures, and the hybrids are single points there. DD-PBE0 has 1/ε∞ of exact exchange, and HISS is a double range-separated hybrid. \"HSE06, relaxed\" is no single point, but has each structure converged again in HSE06. At each charge DFT relaxed starting structures about the site, and for a full shell that stayed there a learned potential proposed more. The lowest form at the site was taken, which needn't be the lowest in the cell. Where hops were searched, it then settled, step by step, into any lower minimum that it reaches with its electrons kept, either over less than 0.2 eV or, if that minimum is no hop away, by a way no higher than its lowest hop. Values are for the settled form unless they say otherwise. Only forms with the H on metal were searched, and a hydroxyl beside trapped electrons may lie lower, as one did by 1.1 eV in r²SCAN in a cell of amorphous SnO₂. Further electrons count as the defect's if a metal within 4.2 Å of the H has a good share of them, so their trap may be a new bond beside it. Some starts at −1 moved metals, an O or the H by 1 to 3 Å to make room for one, and how fast such a form arises is unknown. The learned potential followed up only the first round of those starts, and only where that gave a new or lower form. A formation energy has the Fermi level at the conduction edge, counts O from ½O₂ and H from ½H₂ at rest, and has Kumagai and Oba's correction for a charge's images. A level (q/q′) is the Fermi level at which those charges tie. Levels are counted from the same method's conduction edge in the perfect cell, with its atoms at rest, so a negative one is in the gap and a positive one in the band. A site that has no such form, as one that traps nothing, has no value. A random sample of defects was repeated, across some tens of amorphous oxides of In or Sn with various other cations. From each method's conduction edge, 136 levels lay on average 0.53 eV higher in r²SCAN than in the RPA with G₀W₀'s edge, and 0.38 higher in HSE06 (20 and 14% of G₀W₀'s gap). DD-PBE0's and HISS's differed from the RPA's by 2 and 4% of it (root mean squares), though their gaps are 19 and 23% wider. None of those was a one-electron level, or that of a hydroxyl's own search. Shallow forms may ionise in a larger cell. Nothing that this method gives for defects in this film has been checked against measurements. Against six measured amorphous oxides with Sn or Mg, HSE06's gaps were on average 31% too narrow, and HISS's and DD-PBE0's 12 and 15% off (root mean squares). What follows is of the same method in oxides of In, Ga and Zn alone. We found no measured thermodynamic level or formation energy of this defect in an amorphous film, so those and their trends with composition are unchecked. In crystalline ZnO, r²SCAN makes H on an O site a shallow donor, as is observed. Five of hydrogen's harmonic wavenumbers in crystalline ZnO and In₂O₃ were 5.3% from measured ones in r²SCAN (root mean square, with the stretches' anharmonicity taken out), which just misses our bar of 5%. This defect's two were 8% low and 5% high. HSE06's gap of amorphous InGaZnO₄ is 21% under measured ones, and DD-PBE0's and HISS's are 8 to 9% over."], "members": [{"member": "cell 1, site 65 (In4)", "note": "Its trapped form is shallow in r²SCAN.", "r²SCAN": 1.31, "HSE06": 1.18, "DD-PBE0": 0.85, "HISS": 0.86, "HSE06, relaxed": 1.13}, {"member": "cell 1, site 84 (In4)", "note": "Its trapped form is shallow in r²SCAN.", "r²SCAN": 0.91, "HSE06": 0.7, "DD-PBE0": 0.36, "HISS": 0.3, "HSE06, relaxed": 0.66}, {"member": "cell 2, site 104 (In4)", "r²SCAN": 0.88, "HSE06": 0.77, "DD-PBE0": 0.44, "HISS": 0.57}, {"member": "cell 2, site 79 (In4)", "note": "Its trapped form is shallow in r²SCAN.", "r²SCAN": 1.33, "HSE06": 1.15, "DD-PBE0": 0.82, "HISS": 0.84, "HSE06, relaxed": 1.11}, {"member": "cell 3, site 142 (In3)", "r²SCAN": 0.78, "HSE06": 0.6, "DD-PBE0": 0.26, "HISS": 0.28, "HSE06, relaxed": 0.55}, {"member": "cell 3, site 89 (In3)", "note": "Its trapped form is shallow in r²SCAN.", "r²SCAN": 0.85, "HSE06": 0.63, "DD-PBE0": 0.29, "HISS": 0.28, "HSE06, relaxed": 0.57}, {"member": "cell 4, site 139 (In2Ge)", "r²SCAN": 0.96, "HSE06": 0.73, "DD-PBE0": 0.4, "HISS": 0.4, "HSE06, relaxed": 0.68}, {"member": "cell 4, site 140 (In4)", "note": "Its trapped form is shallow in r²SCAN.", "r²SCAN": 0.96, "HSE06": 0.72, "DD-PBE0": 0.38, "HISS": 0.35, "HSE06, relaxed": 0.67}, {"member": "cell 5, site 136 (In2Ge)", "note": "Its trapped form is shallow in r²SCAN.", "r²SCAN": 0.62, "HSE06": 0.47, "DD-PBE0": 0.13, "HISS": 0.11, "HSE06, relaxed": 0.45}, {"member": "cell 5, site 82 (In4)", "note": "Its trapped form is shallow in r²SCAN.", "r²SCAN": 1.29, "HSE06": 1.17, "DD-PBE0": 0.85, "HISS": 1.01}, {"member": "cell 6, site 130 (In2Ge)", "note": "Its defect led to a lower form of the cell.", "r²SCAN": 1.01, "HSE06": 0.89, "DD-PBE0": 0.56, "HISS": 0.57, "HSE06, relaxed": 0.87}, {"member": "cell 6, site 135 (In4)", "note": "Its trapped form is shallow in r²SCAN.", "r²SCAN": 0.84, "HSE06": 0.6, "DD-PBE0": 0.26, "HISS": 0.18, "HSE06, relaxed": 0.58}], "agreement": {"margin": 0.05, "all methods": {"on_each_member's_sign": {"agree": 12, "disagree": 0}, "on_each_pair's_order": {"agree": 47, "disagree": 3, "too_close_to_tell": 16}}, "HSE06 against r²SCAN": {"on_each_member's_sign": {"agree": 12, "disagree": 0}, "on_each_pair's_order": {"agree": 50, "disagree": 0, "too_close_to_tell": 16}, "mean_difference": -0.178, "mean_absolute_difference_as_percent_of_the_mean_size": 18.1, "mean_absolute_difference_in_changes_between_members_as_percent_of_their_mean_size": 23.2}, "DD-PBE0 against r²SCAN": {"on_each_member's_sign": {"agree": 12, "disagree": 0}, "on_each_pair's_order": {"agree": 50, "disagree": 1, "too_close_to_tell": 15}, "mean_difference": -0.512, "mean_absolute_difference_as_percent_of_the_mean_size": 52.3, "mean_absolute_difference_in_changes_between_members_as_percent_of_their_mean_size": 25.3}, "HISS against r²SCAN": {"on_each_member's_sign": {"agree": 12, "disagree": 0}, "on_each_pair's_order": {"agree": 47, "disagree": 3, "too_close_to_tell": 16}, "mean_difference": -0.499, "mean_absolute_difference_as_percent_of_the_mean_size": 51.0, "mean_absolute_difference_in_changes_between_members_as_percent_of_their_mean_size": 52.9}, "HSE06, relaxed against r²SCAN": {"on_each_member's_sign": {"agree": 10, "disagree": 0}, "on_each_pair's_order": {"agree": 36, "disagree": 0, "too_close_to_tell": 9}, "mean_difference": -0.23, "mean_absolute_difference_as_percent_of_the_mean_size": 24.0, "mean_absolute_difference_in_changes_between_members_as_percent_of_their_mean_size": 24.4}}}, {"quantity": "the level (+1/−1) from the conduction edge once each charge has made the most downhill of its lowest few hops, if any, in eV", "methods_and_checks": ["Plane-wave PAW DFT, in periodic amorphous cells of 52 to 72 metal atoms that a learned potential quenched and r²SCAN relaxed. r²SCAN found the structures, and the hybrids are single points there. DD-PBE0 has 1/ε∞ of exact exchange, and HISS is a double range-separated hybrid. \"HSE06, relaxed\" is no single point, but has each structure converged again in HSE06. At each charge DFT relaxed starting structures about the site, and for a full shell that stayed there a learned potential proposed more. The lowest form at the site was taken, which needn't be the lowest in the cell. Where hops were searched, it then settled, step by step, into any lower minimum that it reaches with its electrons kept, either over less than 0.2 eV or, if that minimum is no hop away, by a way no higher than its lowest hop. Values are for the settled form unless they say otherwise. Only forms with the H on metal were searched, and a hydroxyl beside trapped electrons may lie lower, as one did by 1.1 eV in r²SCAN in a cell of amorphous SnO₂. Further electrons count as the defect's if a metal within 4.2 Å of the H has a good share of them, so their trap may be a new bond beside it. Some starts at −1 moved metals, an O or the H by 1 to 3 Å to make room for one, and how fast such a form arises is unknown. The learned potential followed up only the first round of those starts, and only where that gave a new or lower form. A formation energy has the Fermi level at the conduction edge, counts O from ½O₂ and H from ½H₂ at rest, and has Kumagai and Oba's correction for a charge's images. A level (q/q′) is the Fermi level at which those charges tie. Levels are counted from the same method's conduction edge in the perfect cell, with its atoms at rest, so a negative one is in the gap and a positive one in the band. A site that has no such form, as one that traps nothing, has no value. A random sample of defects was repeated, across some tens of amorphous oxides of In or Sn with various other cations. From each method's conduction edge, 136 levels lay on average 0.53 eV higher in r²SCAN than in the RPA with G₀W₀'s edge, and 0.38 higher in HSE06 (20 and 14% of G₀W₀'s gap). DD-PBE0's and HISS's differed from the RPA's by 2 and 4% of it (root mean squares), though their gaps are 19 and 23% wider. None of those was a one-electron level, or that of a hydroxyl's own search. Shallow forms may ionise in a larger cell. Nothing that this method gives for defects in this film has been checked against measurements. Against six measured amorphous oxides with Sn or Mg, HSE06's gaps were on average 31% too narrow, and HISS's and DD-PBE0's 12 and 15% off (root mean squares). What follows is of the same method in oxides of In, Ga and Zn alone. We found no measured thermodynamic level or formation energy of this defect in an amorphous film, so those and their trends with composition are unchecked. In crystalline ZnO, r²SCAN makes H on an O site a shallow donor, as is observed. Five of hydrogen's harmonic wavenumbers in crystalline ZnO and In₂O₃ were 5.3% from measured ones in r²SCAN (root mean square, with the stretches' anharmonicity taken out), which just misses our bar of 5%. This defect's two were 8% low and 5% high. HSE06's gap of amorphous InGaZnO₄ is 21% under measured ones, and DD-PBE0's and HISS's are 8 to 9% over."], "members": [{"member": "cell 1, site 65 (In4)", "note": "Its trapped form is shallow in r²SCAN.", "r²SCAN": 1.53, "HSE06": 1.44, "DD-PBE0": 1.1, "HISS": 1.04, "HSE06, relaxed": 1.4}, {"member": "cell 1, site 84 (In4)", "note": "Its trapped form is shallow in r²SCAN.", "r²SCAN": 1.05, "HSE06": 0.9, "DD-PBE0": 0.55, "HISS": 0.43, "HSE06, relaxed": 0.85}, {"member": "cell 2, site 104 (In4)", "r²SCAN": 0.91, "HSE06": 0.81, "DD-PBE0": 0.46, "HISS": 0.48}, {"member": "cell 2, site 79 (In4)", "note": "Its trapped form is shallow in r²SCAN.", "r²SCAN": 1.66, "HSE06": 1.52, "DD-PBE0": 1.19, "HISS": 1.15, "HSE06, relaxed": 1.49}, {"member": "cell 3, site 142 (In3)", "r²SCAN": 1.13, "HSE06": 1.0, "DD-PBE0": 0.66, "HISS": 0.62, "HSE06, relaxed": 0.95}, {"member": "cell 3, site 89 (In3)", "note": "Its trapped form is shallow in r²SCAN.", "r²SCAN": 1.07, "HSE06": 0.9, "DD-PBE0": 0.55, "HISS": 0.51, "HSE06, relaxed": 0.83}, {"member": "cell 4, site 139 (In2Ge)", "r²SCAN": 1.19, "HSE06": 0.97, "DD-PBE0": 0.63, "HISS": 0.57, "HSE06, relaxed": 0.91}, {"member": "cell 4, site 140 (In4)", "note": "Its trapped form is shallow in r²SCAN.", "r²SCAN": 1.23, "HSE06": 1.07, "DD-PBE0": 0.72, "HISS": 0.64, "HSE06, relaxed": 1.02}, {"member": "cell 5, site 136 (In2Ge)", "note": "Its trapped form is shallow in r²SCAN.", "r²SCAN": 1.18, "HSE06": 1.02, "DD-PBE0": 0.66, "HISS": 0.54, "HSE06, relaxed": 0.99}, {"member": "cell 5, site 82 (In4)", "note": "Its trapped form is shallow in r²SCAN.", "r²SCAN": 1.34, "HSE06": 1.17, "DD-PBE0": 0.83, "HISS": 0.8}, {"member": "cell 6, site 130 (In2Ge)", "note": "Its defect led to a lower form of the cell.", "r²SCAN": 1.12, "HSE06": 1.04, "DD-PBE0": 0.68, "HISS": 0.63, "HSE06, relaxed": 1.06}, {"member": "cell 6, site 135 (In4)", "note": "Its trapped form is shallow in r²SCAN.", "r²SCAN": 0.84, "HSE06": 0.6, "DD-PBE0": 0.26, "HISS": 0.18, "HSE06, relaxed": 0.58}], "agreement": {"margin": 0.05, "all methods": {"on_each_member's_sign": {"agree": 12, "disagree": 0}, "on_each_pair's_order": {"agree": 51, "disagree": 2, "too_close_to_tell": 13}}, "HSE06 against r²SCAN": {"on_each_member's_sign": {"agree": 12, "disagree": 0}, "on_each_pair's_order": {"agree": 55, "disagree": 1, "too_close_to_tell": 10}, "mean_difference": -0.151, "mean_absolute_difference_as_percent_of_the_mean_size": 12.7, "mean_absolute_difference_in_changes_between_members_as_percent_of_their_mean_size": 20.9}, "DD-PBE0 against r²SCAN": {"on_each_member's_sign": {"agree": 12, "disagree": 0}, "on_each_pair's_order": {"agree": 55, "disagree": 0, "too_close_to_tell": 11}, "mean_difference": -0.497, "mean_absolute_difference_as_percent_of_the_mean_size": 41.8, "mean_absolute_difference_in_changes_between_members_as_percent_of_their_mean_size": 20.4}, "HISS against r²SCAN": {"on_each_member's_sign": {"agree": 12, "disagree": 0}, "on_each_pair's_order": {"agree": 51, "disagree": 2, "too_close_to_tell": 13}, "mean_difference": -0.555, "mean_absolute_difference_as_percent_of_the_mean_size": 46.7, "mean_absolute_difference_in_changes_between_members_as_percent_of_their_mean_size": 31.7}, "HSE06, relaxed against r²SCAN": {"on_each_member's_sign": {"agree": 10, "disagree": 0}, "on_each_pair's_order": {"agree": 34, "disagree": 2, "too_close_to_tell": 9}, "mean_difference": -0.192, "mean_absolute_difference_as_percent_of_the_mean_size": 16.0, "mean_absolute_difference_in_changes_between_members_as_percent_of_their_mean_size": 28.3}}}, {"quantity": "the formation energy at charge +1, in eV", "methods_and_checks": ["Plane-wave PAW DFT, in periodic amorphous cells of 52 to 72 metal atoms that a learned potential quenched and r²SCAN relaxed. r²SCAN found the structures, and the hybrids are single points there. DD-PBE0 has 1/ε∞ of exact exchange, and HISS is a double range-separated hybrid. \"HSE06, relaxed\" is no single point, but has each structure converged again in HSE06. At each charge DFT relaxed starting structures about the site, and for a full shell that stayed there a learned potential proposed more. The lowest form at the site was taken, which needn't be the lowest in the cell. Where hops were searched, it then settled, step by step, into any lower minimum that it reaches with its electrons kept, either over less than 0.2 eV or, if that minimum is no hop away, by a way no higher than its lowest hop. Values are for the settled form unless they say otherwise. Only forms with the H on metal were searched, and a hydroxyl beside trapped electrons may lie lower, as one did by 1.1 eV in r²SCAN in a cell of amorphous SnO₂. Further electrons count as the defect's if a metal within 4.2 Å of the H has a good share of them, so their trap may be a new bond beside it. Some starts at −1 moved metals, an O or the H by 1 to 3 Å to make room for one, and how fast such a form arises is unknown. The learned potential followed up only the first round of those starts, and only where that gave a new or lower form. A formation energy has the Fermi level at the conduction edge, counts O from ½O₂ and H from ½H₂ at rest, and has Kumagai and Oba's correction for a charge's images. A level (q/q′) is the Fermi level at which those charges tie. Levels are counted from the same method's conduction edge in the perfect cell, with its atoms at rest, so a negative one is in the gap and a positive one in the band. A site that has no such form, as one that traps nothing, has no value. A random sample of defects was repeated, across some tens of amorphous oxides of In or Sn with various other cations. From each method's conduction edge, 136 levels lay on average 0.53 eV higher in r²SCAN than in the RPA with G₀W₀'s edge, and 0.38 higher in HSE06 (20 and 14% of G₀W₀'s gap). DD-PBE0's and HISS's differed from the RPA's by 2 and 4% of it (root mean squares), though their gaps are 19 and 23% wider. None of those was a one-electron level, or that of a hydroxyl's own search. Shallow forms may ionise in a larger cell. Nothing that this method gives for defects in this film has been checked against measurements. Against six measured amorphous oxides with Sn or Mg, HSE06's gaps were on average 31% too narrow, and HISS's and DD-PBE0's 12 and 15% off (root mean squares). What follows is of the same method in oxides of In, Ga and Zn alone. We found no measured thermodynamic level or formation energy of this defect in an amorphous film, so those and their trends with composition are unchecked. In crystalline ZnO, r²SCAN makes H on an O site a shallow donor, as is observed. Five of hydrogen's harmonic wavenumbers in crystalline ZnO and In₂O₃ were 5.3% from measured ones in r²SCAN (root mean square, with the stretches' anharmonicity taken out), which just misses our bar of 5%. This defect's two were 8% low and 5% high. HSE06's gap of amorphous InGaZnO₄ is 21% under measured ones, and DD-PBE0's and HISS's are 8 to 9% over."], "members": [{"member": "cell 1, site 65 (In4)", "r²SCAN": 2.87, "HSE06": 2.81, "DD-PBE0": 3.16, "HISS": 3.46, "HSE06, relaxed": 2.82}, {"member": "cell 1, site 84 (In4)", "r²SCAN": 2.89, "HSE06": 2.84, "DD-PBE0": 3.2, "HISS": 3.52, "HSE06, relaxed": 2.88}, {"member": "cell 2, site 104 (In4)", "r²SCAN": 2.65, "HSE06": 2.68, "DD-PBE0": 3.04, "HISS": 3.36, "HSE06, relaxed": 2.72}, {"member": "cell 2, site 79 (In4)", "r²SCAN": 2.94, "HSE06": 2.89, "DD-PBE0": 3.24, "HISS": 3.53, "HSE06, relaxed": 2.91}, {"member": "cell 3, site 142 (In3)", "r²SCAN": 2.73, "HSE06": 2.79, "DD-PBE0": 3.15, "HISS": 3.46, "HSE06, relaxed": 2.84}, {"member": "cell 3, site 89 (In3)", "r²SCAN": 2.95, "HSE06": 2.91, "DD-PBE0": 3.26, "HISS": 3.49, "HSE06, relaxed": 2.96}, {"member": "cell 4, site 139 (In2Ge)", "r²SCAN": 2.55, "HSE06": 2.58, "DD-PBE0": 2.93, "HISS": 3.16, "HSE06, relaxed": 2.65}, {"member": "cell 4, site 140 (In4)", "r²SCAN": 2.6, "HSE06": 2.48, "DD-PBE0": 2.83, "HISS": 2.97, "HSE06, relaxed": 2.53}, {"member": "cell 5, site 136 (In2Ge)", "r²SCAN": 2.7, "HSE06": 2.83, "DD-PBE0": 3.19, "HISS": 3.56, "HSE06, relaxed": 2.83}, {"member": "cell 5, site 82 (In4)", "r²SCAN": 2.75, "HSE06": 2.61, "DD-PBE0": 2.96, "HISS": 3.12, "HSE06, relaxed": 2.63}, {"member": "cell 6, site 130 (In2Ge)", "note": "Its defect led to a lower form of the cell.", "r²SCAN": 2.19, "HSE06": 2.19, "DD-PBE0": 2.55, "HISS": 2.88, "HSE06, relaxed": 2.22}, {"member": "cell 6, site 135 (In4)", "r²SCAN": 2.96, "HSE06": 3.11, "DD-PBE0": 3.49, "HISS": 4.09, "HSE06, relaxed": 3.12}], "agreement": {"margin": 0.05, "all methods": {"on_each_member's_sign": {"agree": 12, "disagree": 0}, "on_each_pair's_order": {"agree": 44, "disagree": 3, "too_close_to_tell": 19}}, "HSE06 against r²SCAN": {"on_each_member's_sign": {"agree": 12, "disagree": 0}, "on_each_pair's_order": {"agree": 49, "disagree": 1, "too_close_to_tell": 16}, "mean_difference": -0.005, "mean_absolute_difference_as_percent_of_the_mean_size": 2.6, "mean_absolute_difference_in_changes_between_members_as_percent_of_their_mean_size": 43.0}, "DD-PBE0 against r²SCAN": {"on_each_member's_sign": {"agree": 12, "disagree": 0}, "on_each_pair's_order": {"agree": 48, "disagree": 1, "too_close_to_tell": 17}, "mean_difference": 0.352, "mean_absolute_difference_as_percent_of_the_mean_size": 12.9, "mean_absolute_difference_in_changes_between_members_as_percent_of_their_mean_size": 46.2}, "HISS against r²SCAN": {"on_each_member's_sign": {"agree": 12, "disagree": 0}, "on_each_pair's_order": {"agree": 45, "disagree": 3, "too_close_to_tell": 18}, "mean_difference": 0.652, "mean_absolute_difference_as_percent_of_the_mean_size": 23.9, "mean_absolute_difference_in_changes_between_members_as_percent_of_their_mean_size": 92.8}, "HSE06, relaxed against r²SCAN": {"on_each_member's_sign": {"agree": 12, "disagree": 0}, "on_each_pair's_order": {"agree": 49, "disagree": 1, "too_close_to_tell": 16}, "mean_difference": 0.0275, "mean_absolute_difference_as_percent_of_the_mean_size": 2.7, "mean_absolute_difference_in_changes_between_members_as_percent_of_their_mean_size": 42.7}}}, {"quantity": "the formation energy at charge −1, in eV", "methods_and_checks": ["Plane-wave PAW DFT, in periodic amorphous cells of 52 to 72 metal atoms that a learned potential quenched and r²SCAN relaxed. r²SCAN found the structures, and the hybrids are single points there. DD-PBE0 has 1/ε∞ of exact exchange, and HISS is a double range-separated hybrid. \"HSE06, relaxed\" is no single point, but has each structure converged again in HSE06. At each charge DFT relaxed starting structures about the site, and for a full shell that stayed there a learned potential proposed more. The lowest form at the site was taken, which needn't be the lowest in the cell. Where hops were searched, it then settled, step by step, into any lower minimum that it reaches with its electrons kept, either over less than 0.2 eV or, if that minimum is no hop away, by a way no higher than its lowest hop. Values are for the settled form unless they say otherwise. Only forms with the H on metal were searched, and a hydroxyl beside trapped electrons may lie lower, as one did by 1.1 eV in r²SCAN in a cell of amorphous SnO₂. Further electrons count as the defect's if a metal within 4.2 Å of the H has a good share of them, so their trap may be a new bond beside it. Some starts at −1 moved metals, an O or the H by 1 to 3 Å to make room for one, and how fast such a form arises is unknown. The learned potential followed up only the first round of those starts, and only where that gave a new or lower form. A formation energy has the Fermi level at the conduction edge, counts O from ½O₂ and H from ½H₂ at rest, and has Kumagai and Oba's correction for a charge's images. A level (q/q′) is the Fermi level at which those charges tie. Levels are counted from the same method's conduction edge in the perfect cell, with its atoms at rest, so a negative one is in the gap and a positive one in the band. A site that has no such form, as one that traps nothing, has no value. A random sample of defects was repeated, across some tens of amorphous oxides of In or Sn with various other cations. From each method's conduction edge, 136 levels lay on average 0.53 eV higher in r²SCAN than in the RPA with G₀W₀'s edge, and 0.38 higher in HSE06 (20 and 14% of G₀W₀'s gap). DD-PBE0's and HISS's differed from the RPA's by 2 and 4% of it (root mean squares), though their gaps are 19 and 23% wider. None of those was a one-electron level, or that of a hydroxyl's own search. Shallow forms may ionise in a larger cell. Nothing that this method gives for defects in this film has been checked against measurements. Against six measured amorphous oxides with Sn or Mg, HSE06's gaps were on average 31% too narrow, and HISS's and DD-PBE0's 12 and 15% off (root mean squares). What follows is of the same method in oxides of In, Ga and Zn alone. We found no measured thermodynamic level or formation energy of this defect in an amorphous film, so those and their trends with composition are unchecked. In crystalline ZnO, r²SCAN makes H on an O site a shallow donor, as is observed. Five of hydrogen's harmonic wavenumbers in crystalline ZnO and In₂O₃ were 5.3% from measured ones in r²SCAN (root mean square, with the stretches' anharmonicity taken out), which just misses our bar of 5%. This defect's two were 8% low and 5% high. HSE06's gap of amorphous InGaZnO₄ is 21% under measured ones, and DD-PBE0's and HISS's are 8 to 9% over."], "members": [{"member": "cell 1, site 65 (In4)", "note": "Its trapped form is shallow in r²SCAN.", "r²SCAN": 5.48, "HSE06": 5.16, "DD-PBE0": 4.86, "HISS": 5.18, "HSE06, relaxed": 5.08}, {"member": "cell 1, site 84 (In4)", "note": "Its trapped form is shallow in r²SCAN.", "r²SCAN": 4.71, "HSE06": 4.24, "DD-PBE0": 3.92, "HISS": 4.13, "HSE06, relaxed": 4.19}, {"member": "cell 2, site 104 (In4)", "r²SCAN": 4.41, "HSE06": 4.22, "DD-PBE0": 3.92, "HISS": 4.51}, {"member": "cell 2, site 79 (In4)", "note": "Its trapped form is shallow in r²SCAN.", "r²SCAN": 5.6, "HSE06": 5.18, "DD-PBE0": 4.88, "HISS": 5.22, "HSE06, relaxed": 5.14}, {"member": "cell 3, site 142 (In3)", "r²SCAN": 4.3, "HSE06": 4.0, "DD-PBE0": 3.67, "HISS": 4.03, "HSE06, relaxed": 3.94}, {"member": "cell 3, site 89 (In3)", "note": "Its trapped form is shallow in r²SCAN.", "r²SCAN": 4.65, "HSE06": 4.17, "DD-PBE0": 3.84, "HISS": 4.05, "HSE06, relaxed": 4.11}, {"member": "cell 4, site 139 (In2Ge)", "r²SCAN": 4.47, "HSE06": 4.04, "DD-PBE0": 3.72, "HISS": 3.97, "HSE06, relaxed": 4.01}, {"member": "cell 4, site 140 (In4)", "note": "Its trapped form is shallow in r²SCAN.", "r²SCAN": 4.51, "HSE06": 3.92, "DD-PBE0": 3.59, "HISS": 3.67, "HSE06, relaxed": 3.87}, {"member": "cell 5, site 136 (In2Ge)", "note": "Its trapped form is shallow in r²SCAN.", "r²SCAN": 3.95, "HSE06": 3.77, "DD-PBE0": 3.44, "HISS": 3.78, "HSE06, relaxed": 3.74}, {"member": "cell 5, site 82 (In4)", "note": "Its trapped form is shallow in r²SCAN.", "r²SCAN": 5.33, "HSE06": 4.95, "DD-PBE0": 4.65, "HISS": 5.14}, {"member": "cell 6, site 130 (In2Ge)", "note": "Its defect led to a lower form of the cell.", "r²SCAN": 4.21, "HSE06": 3.97, "DD-PBE0": 3.66, "HISS": 4.01, "HSE06, relaxed": 3.96}, {"member": "cell 6, site 135 (In4)", "note": "Its trapped form is shallow in r²SCAN.", "r²SCAN": 4.64, "HSE06": 4.32, "DD-PBE0": 4.01, "HISS": 4.44, "HSE06, relaxed": 4.27}], "agreement": {"margin": 0.05, "all methods": {"on_each_member's_sign": {"agree": 12, "disagree": 0}, "on_each_pair's_order": {"agree": 48, "disagree": 10, "too_close_to_tell": 8}}, "HSE06 against r²SCAN": {"on_each_member's_sign": {"agree": 12, "disagree": 0}, "on_each_pair's_order": {"agree": 54, "disagree": 4, "too_close_to_tell": 8}, "mean_difference": -0.36, "mean_absolute_difference_as_percent_of_the_mean_size": 7.7, "mean_absolute_difference_in_changes_between_members_as_percent_of_their_mean_size": 25.0}, "DD-PBE0 against r²SCAN": {"on_each_member's_sign": {"agree": 12, "disagree": 0}, "on_each_pair's_order": {"agree": 54, "disagree": 6, "too_close_to_tell": 6}, "mean_difference": -0.675, "mean_absolute_difference_as_percent_of_the_mean_size": 14.4, "mean_absolute_difference_in_changes_between_members_as_percent_of_their_mean_size": 25.9}, "HISS against r²SCAN": {"on_each_member's_sign": {"agree": 12, "disagree": 0}, "on_each_pair's_order": {"agree": 48, "disagree": 10, "too_close_to_tell": 8}, "mean_difference": -0.344, "mean_absolute_difference_as_percent_of_the_mean_size": 7.7, "mean_absolute_difference_in_changes_between_members_as_percent_of_their_mean_size": 48.8}, "HSE06, relaxed against r²SCAN": {"on_each_member's_sign": {"agree": 10, "disagree": 0}, "on_each_pair's_order": {"agree": 38, "disagree": 3, "too_close_to_tell": 4}, "mean_difference": -0.421, "mean_absolute_difference_as_percent_of_the_mean_size": 9.0, "mean_absolute_difference_in_changes_between_members_as_percent_of_their_mean_size": 26.6}}}, {"quantity": "the energy of filling the same site's vacancy from H₂, from charge 0 to +1, for each H and with electrons at the conduction edge, in eV", "methods_and_checks": ["Plane-wave PAW DFT, in periodic amorphous cells of 52 to 72 metal atoms that a learned potential quenched and r²SCAN relaxed. r²SCAN found the structures, and the hybrids are single points there. DD-PBE0 has 1/ε∞ of exact exchange, and HISS is a double range-separated hybrid. \"HSE06, relaxed\" is no single point, but has each structure converged again in HSE06. At each charge DFT relaxed starting structures about the site, and for a full shell that stayed there a learned potential proposed more. The lowest form at the site was taken, which needn't be the lowest in the cell. Where hops were searched, it then settled, step by step, into any lower minimum that it reaches with its electrons kept, either over less than 0.2 eV or, if that minimum is no hop away, by a way no higher than its lowest hop. Values are for the settled form unless they say otherwise. Only forms with the H on metal were searched, and a hydroxyl beside trapped electrons may lie lower, as one did by 1.1 eV in r²SCAN in a cell of amorphous SnO₂. Further electrons count as the defect's if a metal within 4.2 Å of the H has a good share of them, so their trap may be a new bond beside it. Some starts at −1 moved metals, an O or the H by 1 to 3 Å to make room for one, and how fast such a form arises is unknown. The learned potential followed up only the first round of those starts, and only where that gave a new or lower form. A formation energy has the Fermi level at the conduction edge, counts O from ½O₂ and H from ½H₂ at rest, and has Kumagai and Oba's correction for a charge's images. A level (q/q′) is the Fermi level at which those charges tie. Levels are counted from the same method's conduction edge in the perfect cell, with its atoms at rest, so a negative one is in the gap and a positive one in the band. A site that has no such form, as one that traps nothing, has no value. A random sample of defects was repeated, across some tens of amorphous oxides of In or Sn with various other cations. From each method's conduction edge, 136 levels lay on average 0.53 eV higher in r²SCAN than in the RPA with G₀W₀'s edge, and 0.38 higher in HSE06 (20 and 14% of G₀W₀'s gap). DD-PBE0's and HISS's differed from the RPA's by 2 and 4% of it (root mean squares), though their gaps are 19 and 23% wider. None of those was a one-electron level, or that of a hydroxyl's own search. Shallow forms may ionise in a larger cell. Nothing that this method gives for defects in this film has been checked against measurements. Against six measured amorphous oxides with Sn or Mg, HSE06's gaps were on average 31% too narrow, and HISS's and DD-PBE0's 12 and 15% off (root mean squares). What follows is of the same method in oxides of In, Ga and Zn alone. We found no measured thermodynamic level or formation energy of this defect in an amorphous film, so those and their trends with composition are unchecked. In crystalline ZnO, r²SCAN makes H on an O site a shallow donor, as is observed. Five of hydrogen's harmonic wavenumbers in crystalline ZnO and In₂O₃ were 5.3% from measured ones in r²SCAN (root mean square, with the stretches' anharmonicity taken out), which just misses our bar of 5%. This defect's two were 8% low and 5% high. HSE06's gap of amorphous InGaZnO₄ is 21% under measured ones, and DD-PBE0's and HISS's are 8 to 9% over."], "members": [{"member": "cell 1, site 65 (In4)", "r²SCAN": -0.91, "HSE06": -0.76, "DD-PBE0": -0.46, "HISS": -0.71, "HSE06, relaxed": -0.72}, {"member": "cell 1, site 84 (In4)", "r²SCAN": -0.58, "HSE06": -0.36, "DD-PBE0": -0.05, "HISS": -0.15, "HSE06, relaxed": -0.33}, {"member": "cell 2, site 104 (In4)", "note": "The bare vacancy is shallow in r²SCAN.", "r²SCAN": -0.93, "HSE06": -0.75, "DD-PBE0": -0.45, "HISS": -0.64, "HSE06, relaxed": -0.71}, {"member": "cell 2, site 79 (In4)", "r²SCAN": -0.75, "HSE06": -0.54, "DD-PBE0": -0.22, "HISS": -0.35, "HSE06, relaxed": -0.49}, {"member": "cell 3, site 142 (In3)", "r²SCAN": -0.67, "HSE06": -0.46, "DD-PBE0": -0.15, "HISS": -0.27, "HSE06, relaxed": -0.42}, {"member": "cell 3, site 89 (In3)", "r²SCAN": -0.34, "HSE06": -0.1, "DD-PBE0": 0.23, "HISS": 0.16, "HSE06, relaxed": -0.05}, {"member": "cell 4, site 139 (In2Ge)", "r²SCAN": -0.82, "HSE06": -0.63, "DD-PBE0": -0.32, "HISS": -0.48, "HSE06, relaxed": -0.57}, {"member": "cell 5, site 136 (In2Ge)", "r²SCAN": -0.13, "HSE06": 0.06, "DD-PBE0": 0.38, "HISS": 0.27, "HSE06, relaxed": 0.1}, {"member": "cell 5, site 82 (In4)", "note": "The bare vacancy is shallow in r²SCAN.", "r²SCAN": -0.85, "HSE06": -0.79, "DD-PBE0": -0.51, "HISS": -0.89, "HSE06, relaxed": -0.72}], "agreement": {"margin": 0.05, "all methods": {"on_each_member's_sign": {"agree": 6, "disagree": 2, "too_close_to_tell": 1}, "on_each_pair's_order": {"agree": 32, "disagree": 2, "too_close_to_tell": 2}}, "HSE06 against r²SCAN": {"on_each_member's_sign": {"agree": 8, "disagree": 1}, "on_each_pair's_order": {"agree": 32, "disagree": 0, "too_close_to_tell": 4}, "mean_difference": 0.183, "mean_absolute_difference_as_percent_of_the_mean_size": 27.6, "mean_absolute_difference_in_changes_between_members_as_percent_of_their_mean_size": 18.0}, "DD-PBE0 against r²SCAN": {"on_each_member's_sign": {"agree": 6, "disagree": 2, "too_close_to_tell": 1}, "on_each_pair's_order": {"agree": 32, "disagree": 1, "too_close_to_tell": 3}, "mean_difference": 0.492, "mean_absolute_difference_as_percent_of_the_mean_size": 74.1, "mean_absolute_difference_in_changes_between_members_as_percent_of_their_mean_size": 22.9}, "HISS against r²SCAN": {"on_each_member's_sign": {"agree": 7, "disagree": 2}, "on_each_pair's_order": {"agree": 32, "disagree": 2, "too_close_to_tell": 2}, "mean_difference": 0.324, "mean_absolute_difference_as_percent_of_the_mean_size": 50.2, "mean_absolute_difference_in_changes_between_members_as_percent_of_their_mean_size": 55.9}, "HSE06, relaxed against r²SCAN": {"on_each_member's_sign": {"agree": 7, "disagree": 1, "too_close_to_tell": 1}, "on_each_pair's_order": {"agree": 32, "disagree": 0, "too_close_to_tell": 4}, "mean_difference": 0.23, "mean_absolute_difference_as_percent_of_the_mean_size": 34.6, "mean_absolute_difference_in_changes_between_members_as_percent_of_their_mean_size": 16.6}}}, {"quantity": "the energy of filling the same site's vacancy from H₂, from charge +2 to +1, for each H and with electrons at the conduction edge, in eV", "methods_and_checks": ["Plane-wave PAW DFT, in periodic amorphous cells of 52 to 72 metal atoms that a learned potential quenched and r²SCAN relaxed. r²SCAN found the structures, and the hybrids are single points there. DD-PBE0 has 1/ε∞ of exact exchange, and HISS is a double range-separated hybrid. \"HSE06, relaxed\" is no single point, but has each structure converged again in HSE06. At each charge DFT relaxed starting structures about the site, and for a full shell that stayed there a learned potential proposed more. The lowest form at the site was taken, which needn't be the lowest in the cell. Where hops were searched, it then settled, step by step, into any lower minimum that it reaches with its electrons kept, either over less than 0.2 eV or, if that minimum is no hop away, by a way no higher than its lowest hop. Values are for the settled form unless they say otherwise. Only forms with the H on metal were searched, and a hydroxyl beside trapped electrons may lie lower, as one did by 1.1 eV in r²SCAN in a cell of amorphous SnO₂. Further electrons count as the defect's if a metal within 4.2 Å of the H has a good share of them, so their trap may be a new bond beside it. Some starts at −1 moved metals, an O or the H by 1 to 3 Å to make room for one, and how fast such a form arises is unknown. The learned potential followed up only the first round of those starts, and only where that gave a new or lower form. A formation energy has the Fermi level at the conduction edge, counts O from ½O₂ and H from ½H₂ at rest, and has Kumagai and Oba's correction for a charge's images. A level (q/q′) is the Fermi level at which those charges tie. Levels are counted from the same method's conduction edge in the perfect cell, with its atoms at rest, so a negative one is in the gap and a positive one in the band. A site that has no such form, as one that traps nothing, has no value. A random sample of defects was repeated, across some tens of amorphous oxides of In or Sn with various other cations. From each method's conduction edge, 136 levels lay on average 0.53 eV higher in r²SCAN than in the RPA with G₀W₀'s edge, and 0.38 higher in HSE06 (20 and 14% of G₀W₀'s gap). DD-PBE0's and HISS's differed from the RPA's by 2 and 4% of it (root mean squares), though their gaps are 19 and 23% wider. None of those was a one-electron level, or that of a hydroxyl's own search. Shallow forms may ionise in a larger cell. Nothing that this method gives for defects in this film has been checked against measurements. Against six measured amorphous oxides with Sn or Mg, HSE06's gaps were on average 31% too narrow, and HISS's and DD-PBE0's 12 and 15% off (root mean squares). What follows is of the same method in oxides of In, Ga and Zn alone. We found no measured thermodynamic level or formation energy of this defect in an amorphous film, so those and their trends with composition are unchecked. In crystalline ZnO, r²SCAN makes H on an O site a shallow donor, as is observed. Five of hydrogen's harmonic wavenumbers in crystalline ZnO and In₂O₃ were 5.3% from measured ones in r²SCAN (root mean square, with the stretches' anharmonicity taken out), which just misses our bar of 5%. This defect's two were 8% low and 5% high. HSE06's gap of amorphous InGaZnO₄ is 21% under measured ones, and DD-PBE0's and HISS's are 8 to 9% over."], "members": [{"member": "cell 1, site 65 (In4)", "r²SCAN": 0.26, "HSE06": 0.07, "DD-PBE0": -0.29, "HISS": -0.46, "HSE06, relaxed": 0.06}, {"member": "cell 1, site 84 (In4)", "r²SCAN": 0.13, "HSE06": -0.09, "DD-PBE0": -0.45, "HISS": -0.66, "HSE06, relaxed": -0.1}, {"member": "cell 2, site 104 (In4)", "r²SCAN": -0.09, "HSE06": -0.13, "DD-PBE0": -0.47, "HISS": -0.45, "HSE06, relaxed": -0.14}, {"member": "cell 2, site 79 (In4)", "r²SCAN": 0.2, "HSE06": 0.02, "DD-PBE0": -0.33, "HISS": -0.51, "HSE06, relaxed": -0.01}, {"member": "cell 3, site 142 (In3)", "r²SCAN": -0.5, "HSE06": -0.7, "DD-PBE0": -1.06, "HISS": -1.26, "HSE06, relaxed": -0.75}, {"member": "cell 3, site 89 (In3)", "r²SCAN": -0.27, "HSE06": -0.43, "DD-PBE0": -0.79, "HISS": -0.91, "HSE06, relaxed": -0.48}, {"member": "cell 4, site 139 (In2Ge)", "r²SCAN": 0.8, "HSE06": 0.8, "DD-PBE0": 0.46, "HISS": 0.43, "HSE06, relaxed": 0.77}, {"member": "cell 5, site 136 (In2Ge)", "r²SCAN": -0.4, "HSE06": -0.44, "DD-PBE0": -0.79, "HISS": -0.91, "HSE06, relaxed": -0.48}, {"member": "cell 5, site 82 (In4)", "r²SCAN": 0.03, "HSE06": -0.21, "DD-PBE0": -0.58, "HISS": -0.9, "HSE06, relaxed": -0.21}], "agreement": {"margin": 0.05, "all methods": {"on_each_member's_sign": {"agree": 5, "disagree": 3, "too_close_to_tell": 1}, "on_each_pair's_order": {"agree": 28, "disagree": 3, "too_close_to_tell": 5}}, "HSE06 against r²SCAN": {"on_each_member's_sign": {"agree": 6, "disagree": 1, "too_close_to_tell": 2}, "on_each_pair's_order": {"agree": 32, "disagree": 1, "too_close_to_tell": 3}, "mean_difference": -0.141, "mean_absolute_difference_as_percent_of_the_mean_size": 47.4, "mean_absolute_difference_in_changes_between_members_as_percent_of_their_mean_size": 22.2}, "DD-PBE0 against r²SCAN": {"on_each_member's_sign": {"agree": 5, "disagree": 3, "too_close_to_tell": 1}, "on_each_pair's_order": {"agree": 32, "disagree": 1, "too_close_to_tell": 3}, "mean_difference": -0.496, "mean_absolute_difference_as_percent_of_the_mean_size": 166.4, "mean_absolute_difference_in_changes_between_members_as_percent_of_their_mean_size": 24.6}, "HISS against r²SCAN": {"on_each_member's_sign": {"agree": 5, "disagree": 3, "too_close_to_tell": 1}, "on_each_pair's_order": {"agree": 28, "disagree": 3, "too_close_to_tell": 5}, "mean_difference": -0.643, "mean_absolute_difference_as_percent_of_the_mean_size": 216.0, "mean_absolute_difference_in_changes_between_members_as_percent_of_their_mean_size": 49.4}, "HSE06, relaxed against r²SCAN": {"on_each_member's_sign": {"agree": 6, "disagree": 1, "too_close_to_tell": 2}, "on_each_pair's_order": {"agree": 33, "disagree": 1, "too_close_to_tell": 2}, "mean_difference": -0.167, "mean_absolute_difference_as_percent_of_the_mean_size": 56.0, "mean_absolute_difference_in_changes_between_members_as_percent_of_their_mean_size": 21.1}}}, {"quantity": "the barrier of the lowest hop found at charge +1 (H moves among the metals), in eV"}, {"quantity": "the barrier of the lowest hop found at charge +1 (from H on metal to a hydroxyl), in eV"}]}